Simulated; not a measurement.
{"formula": "Y8RuAg2", "space_group": "C2/m", "property": "magnetic ground state among collinear orders", "method": {"name": "r²SCAN", "program": "dft", "known_error": "On metals with no moment on V to Ni or in an f shell in our tests, it told rightly whether a magnet has a net moment or is an antiferromagnet in 4 of 7, gave moments to 7 of 18 that have no magnetic order, and made weak magnets' moments several times too large. Its competing phases and elements may have used any of our builds. Put on one zero, their energies agreed within 0.13 meV per atom in nine of ten, but about one magnetic run in fifty ended in another state."}, "notes": ["The moments are spins alone, and a site's is that within a sphere whose radius is about 0.4 of its atom's shortest bond.", "A label such as Y1 counts that element's sites, in the structure's order.", "The polarisation is averaged over about 0.1 eV."], "caution": "Some of these results are doubtful; see the notes after them.", "structure": {"cell": {"a": 17.446, "b": 5.262, "c": 6.834, "beta": 108.13}, "sites": [["Y", "4i", 0.0897, 0, 0.4295], ["Y", "4i", 0.1604, 0, 0.9678], ["Y", "4i", 0.3022, 0, 0.6928], ["Y", "4i", 0.4713, 0, 0.2055], ["Ru", "2a", 0, 0, 0], ["Ag", "4i", 0.3163, 0, 0.2857]], "relaxed_in": "r²SCAN", "starting_structure": "a calculated one from the Alexandria database"}, "values": {"magnetic_order": "ferromagnetic", "kind_of_order_is_decided_in_this_method": false, "net_moment_μB_per_formula_unit": 0.46, "magnetisation_T": 0.018, "site_moments_μB": {"Y1": 0.07, "Y4": 0.03}, "spin_polarisation_at_fermi_level_percent": 16, "list_of_orders": [{"order": "parallel spins", "energy_meV_per_magnetic_atom": 0}, {"order": "no moments", "energy_meV_per_magnetic_atom": 6.2}]}, "ground_state": {"method": "r²SCAN", "program": "dft", "energy_above_hull_meV_per_atom": 44}, "notes_on_the_results": {"notes": ["By their coarse meshes of k-points, the list's energies can be several meV off.", "The magnetic order is undecided, since a rougher run with opposed spins, which are slight within the atomic spheres, ended near or below parallel spins and wasn't followed up. The values are for the lowest of the other states. DFT often gives a metal weak moments that the real one lacks, so this one's may not be real.", "No state is clearly lower than this one, of those found from seven collinear starts. The list's distances and energies, per magnetic atom, are from rougher runs with fewer k-points, on the structure relaxed from parallel spins. With the full k-points, and relaxed only where that promised a gain, the best other state lies 6.4 meV per magnetic atom higher. One rougher run, whose opposed spins are slight within the atomic spheres, ended 2.3 meV per magnetic atom above parallel spins, and isn't counted among the other states. So parallel spins may lead by less or not at all. The atoms that count as magnetic here are 1/4 of the Y."]}}